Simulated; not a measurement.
{"formula": "Sc2AuGa", "space_group": "P4/mmm", "property": "electric field gradients and quadrupole couplings", "method": {"name": "r²SCAN", "program": "dft", "known_error": "These runs use's own PAW data, which differ from the ground state's."}, "notes": ["The gradients are for atoms at rest. Vzz is the tensor's principal value of largest size. A coupling is the size of eQVzz/h, for the isotope's tabulated quadrupole moment Q (Stone, IAEA, INDC(NDS)-0833, 2021).", "Spin–orbit coupling is left out, which can move the gradients at and beside Au. In our tests it moved some heavy elements' by next to nothing, and Bi's in Bi₂Se₃ by over half."], "caution": "Some of these results are doubtful; see the notes after them.", "structure": {"cell": {"a": 3.329, "c": 6.907}, "sites": [["Sc", "2g", 0, 0, 0.2499], ["Au", "1c", 0.5, 0.5, 0], ["Ga", "1d", 0.5, 0.5, 0.5]], "relaxed_in": "r²SCAN", "starting_structure": "a calculated one from the Alexandria database"}, "values": {"sites": {"Sc": {"Vzz_1e21_V_per_m2": 0.1, "asymmetry": 0.0, "isotope": "45Sc", "quadrupole_coupling_size_MHz": 0.549, "highest_NQR_line_MHz": 0.118}, "Au": {"Vzz_1e21_V_per_m2": 1.58, "asymmetry": 0.0, "Vzz_axis": "along c", "isotope": "197Au", "quadrupole_coupling_size_MHz": 20.9, "highest_NQR_line_MHz": 10.5}, "Ga": {"Vzz_1e21_V_per_m2": -3.51, "asymmetry": 0.0, "isotope": "69Ga", "quadrupole_coupling_size_MHz": 14.5, "highest_NQR_line_MHz": 7.25}}}, "ground_state": {"method": "r²SCAN", "program": "dft", "energy_above_hull_meV_per_atom": 23, "magnetic_order": "none"}, "notes_on_the_results": {"notes": ["By Löwdin's projections in the DFT code, Au's d orbitals hold 9.59 electrons, and dxy + dx²−y² − (dxz + dyz)/2 − dz² is 0.00, with z along the axis of Vzz. These counts move charge from anions to cations, so they compare only between sites with like neighbours, and to about 0.03 electron. A positive imbalance makes Vzz more positive, but uneven p orbitals, which aren't counted, often outweigh it.", "The gradient at Au is less sure than the known error says. Those of linear gold(I) were 11 to 38% too small, and those of square-planar gold(III) up to 1.9 mm/s off, most of all where the measured one is near zero.", "At Sc and Ga, a coarser mesh of k-points may change the gradient by up to a quarter, or by 0.04 × 10²¹ V/m² where it is small."]}, "run_times": {"this_property": ["r²SCAN single point with electric field gradients (4 atoms, 12,672 k-points): 56 s on 4 vCPUs (Intel Xeon).", "r²SCAN single point with electric field gradients on a coarser k-mesh as a check (4 atoms, 5,202 k-points): 1.7 min on 4 vCPUs (Intel Xeon).", "r²SCAN single point (4 atoms, 2,700 k-points): 18 s on 4 vCPUs (AMD EPYC).", "Together these used 12 vCPU-minutes."]}}